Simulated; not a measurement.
{"formula": "Ba3PtO5", "space_group": "P4/mbm", "property": "magnetic ground state among collinear orders", "method": {"name": "r²SCAN", "program": "dft", "known_error": "On oxides and halides that come out as metals without a U in our tests, it told rightly whether a magnet has a net moment or is an antiferromagnet in 25 of 44, and gave moments to 32 of 38 that have no magnetic order. Its competing phases and elements may have used any of our builds. Put on one zero, their energies agreed within 0.13 meV per atom in nine of ten, but about one magnetic run in fifty ended in another state."}, "notes": ["The moments are spins alone, and a site's is that within a sphere whose radius is about 0.4 of its atom's shortest bond.", "A label such as O1 counts that element's sites, in the structure's order.", "The values with spin–orbit coupling rest on a further run, with no atom moved and the spins started along c. All the others leave it out.", "Without a U, r²SCAN can turn an insulating oxide or halide with moments into a metal.", "The magnetic orders were compared without spin–orbit coupling, which is strong on Pt, and can change which is lowest.", "r²SCAN can give a metal moments that are too large, or that the real one lacks, and can choose the wrong order."], "caution": "Some of these results are doubtful; see the notes after them.", "values": {"magnetic_order": "ferromagnetic", "kind_of_order_is_decided_in_this_method": true, "net_moment_μB_per_formula_unit": 2.0, "magnetisation_T": 0.14, "site_moments_μB": {"Pt": 0.61, "O1": 0.26, "O2": 0.21}, "spin_polarisation_at_fermi_level_percent": -100, "whole_band_gap_of_the_insulating_spin_eV": 3.87, "with_spin_orbit": {"sizes_of_spin_moments_μB": {"Pt": 0.54, "O": 0.2}, "net_spin_moment_μB_per_formula_unit": 1.8}, "without_it_on_the_same_k_points": {"sizes_of_spin_moments_μB": {"Pt": 0.61, "O": 0.22}, "net_spin_moment_μB_per_formula_unit": 2.0}, "list_of_orders": [{"order": "parallel spins", "energy_meV_per_magnetic_atom": 0}, {"order": "spins opposed in 1/4 of the Pt–Pt pairs at 5.09 Å, none at 6.21 Å and half at 7.20 Å", "energy_meV_per_magnetic_atom": 20}, {"order": "spins opposed in half of the Pt–Pt pairs at 5.09 Å, none at 6.21 Å and half at 7.20 Å", "energy_meV_per_magnetic_atom": 26}, {"order": "spins opposed in half of the Pt–Pt pairs at 5.09 Å, all at 6.21 Å and all at 7.20 Å", "energy_meV_per_magnetic_atom": 33}, {"order": "spins opposed in all of the Pt–Pt pairs at 5.09 Å, none at 6.21 Å and none at 7.20 Å", "energy_meV_per_magnetic_atom": 33}]}, "structure": {"cell": {"a": 7.204, "c": 6.206}, "sites": [["Ba", "2a", 0, 0, 0], ["Ba", "4h", 0.1741, 0.6741, 0.5], ["Pt", "2d", 0, 0.5, 0], ["O", "2b", 0, 0, 0.5], ["O", "8k", 0.3641, 0.8641, 0.2163]], "relaxed_in": "r²SCAN", "starting_structure": "a calculated one from the Alexandria database"}, "ground_state": {"method": "r²SCAN", "program": "dft", "energy_above_hull_meV_per_atom": 88}, "notes_on_the_results": {"notes": ["By their coarse meshes of k-points, the list's energies can be several meV off.", "The polarisation is averaged over about 0.1 eV, and is negative since it favours the minority spin.", "This is the lowest state found from ten collinear starts. The list's distances and energies, per Pt, are from rougher runs with fewer k-points, on the structure relaxed from parallel spins. With the two compared states relaxed and with the full k-points, the best other state of short period (spins opposed in half of the pairs at 5.09 Å, all at 6.21 Å and all at 7.20 Å) lies 30 meV per Pt higher. An order that turns over less often, as with two layers up and two down, or unevenly, as with one spin in four, lies closer to parallel spins, at +19.1 meV per Pt with the full k-points, but isn't counted as the best other state. At least one more order whose period is longer than the shortest in its direction lies closer too, and isn't counted either. The list leaves out further states, from +36 up.", "It is a half-metal, with its gap in the majority spin.", "Spin–orbit coupling takes the ground state's density of states at the Fermi level from 0.74 to 0.54 per eV per atom. So large a change may come from a sharp peak, and is then unreliable."]}}